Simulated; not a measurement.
{"formula": "La0.75Sr0.25Pd2Ge2", "space_group": "I4/mmm", "property": "random alloy", "of": {"alloy": "La1-xSrxPd2Ge2", "x": 0.25}, "method": {"name": "r²SCAN on a special quasirandom cell of 80 atoms, at 0 K and without the entropy of mixing", "program": "The DFT code, and icet 4.0 for the arrangement", "known_error": "We have no test on such alloys, and in our tests on eight alloys of two metals, the mixing energy missed the measured or fitted one by 17 meV per atom on average, and by 48 in Cu–Au."}, "notes": ["In our tests two codes' mixing energies differed by up to 1.3 meV per atom, which here would be 0.03 eV in the interaction parameter.", "Neither end member was found to have moments, and the cell was calculated without spin.", "The cell holds only 4 Sr atoms, so it is a rough stand-in for a random alloy."], "structure": {"cell": {"a": 4.381, "c": 10.191}, "sites": [[{"La": 0.75, "Sr": 0.25}, "2a", 0, 0, 0], ["Pd", "4d", 0, 0.5, 0.25], ["Ge", "4e", 0, 0, 0.3752]], "relaxed_in": "r²SCAN", "starting_structure": "one between the relaxed LaPd2Ge2 and SrPd2Ge2, both begun in the structure of LaPd2Ge2, which is a calculated one from the Materials Project"}, "values": {"mixing_energy_meV_per_atom": 4.0, "interaction_parameter_eV_per_shared_site": 0.105, "formation_energy_eV_per_atom": -0.843, "density_g_per_cm3": 8.22, "volume_Å3_per_atom": 19.56, "volume_above_vegards_law_percent": -0.1}, "ground_state": {"method": "r²SCAN", "program": "dft", "energy_above_hull_meV_per_atom": 4}, "notes_on_the_results": {"notes": ["The mixing energy takes the end members on the cell's own k-points, and would be 3.8 meV per atom with them on their usual meshes. In our tests on small cells of metals, the k-points left errors of up to 4 meV per atom in the mixing energy.", "The structure is the supercell's average, in LaPd2Ge2's symmetry, and the atoms lie up to 0.04 Å from its sites. A learned potential took the relaxation's first steps, and DFT finished it.", "The formation energy is relative to double hcp La, fcc Sr (ferromagnetic in r²SCAN, unlike the real metal; the moments lower that metal by about 8 meV per Sr atom), fcc Pd (ferromagnetic in r²SCAN, unlike the real metal; the moments lower that metal by about 10 meV per Pd atom) and diamond Ge."]}, "run_times": {"this_property": ["The learned potential PET-MAD, first guess at the structure, which DFT may not use, 2 runs (5 atoms): 7 to 20 s each on 4 vCPUs (AMD EPYC).", "r²SCAN single point, 5 runs (5 atoms): from 5 s (400 k-points, light settings) to 10 s (864 k-points) on 4 vCPUs (AMD EPYC), summing to 40 s.", "r²SCAN relaxation (5 atoms, 400 k-points, 5 steps): 10 s on 4 vCPUs (AMD EPYC).", "r²SCAN single point with band energies (5 atoms, 512 k-points, bands at 199 k-points): 15 s on 4 vCPUs (AMD EPYC).", "r²SCAN single point, 15 runs: from 6 s (5 atoms, 400 k-points, light settings) to 18 s (10 atoms, 216 k-points, spin-polarised, light settings) on 4 vCPUs (AMD EPYC), summing to 2.6 min.", "r²SCAN single point (80 atoms, 4×4×4 k-mesh): 6.1 min on 16 vCPUs (AMD EPYC).", "r²SCAN relaxation, 2 runs (5 atoms, 5 steps): 11 s (400 k-points) and 16 s (864 k-points) on 4 vCPUs (AMD EPYC).", "r²SCAN relaxation (80 atoms, 3×3×3 k-mesh, 4 steps): 3.4 min on 16 vCPUs (AMD EPYC).", "r²SCAN single point with band energies (5 atoms, 512 k-points, bands at 199 k-points): 14 s on 4 vCPUs (AMD EPYC).", "The learned potential PET-MAD, relaxations of the shaken end members, with the choice of their supercell (80 atoms): 38 s on 4 vCPUs (AMD EPYC).", "icet and the learned potential PET-MAD, search for a special quasirandom structure, and its relaxation to start DFT from (80 atoms): 37 s on 4 vCPUs (AMD EPYC).", "Together these used 2.9 vCPU-hours.", "Its runs, timed or not, include those on its pure end members."]}}